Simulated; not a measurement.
{"formula": "Bi2TeS5", "space_group": "Cmcm", "property": "Seebeck coefficient against doping and temperature", "of": {"carriers": "electrons"}, "method": {"name": "Boltzmann equation at a constant relaxation time, on r²SCAN's bands with spin–orbit coupling and without rVV10", "program": "The DFT code and BoltzTraP2 26.3.1", "known_error": "In our tests on 18 doped crystals with gaps under 1 eV in r²SCAN, it missed 76 measured coefficients by 24 μV/K in the median, and nine in ten by under 100. Our checks add no k-points between the lines that a note describes, so a value can occasionally be off by several times what they show, above all where many bands cross near an edge, as in a supercell."}, "notes": ["The undoped values hang on the gap, and the coefficient above all on the assumption that electrons and holes have the same relaxation time. At 300 K they hold only for a perfect crystal, since a real one's defects can outnumber so few carriers.", "Each mass is that of one parabolic band with as many electrons and the same conductivity or Seebeck coefficient. Those are of the electrons alone, and count the undoped crystal's own among them.", "While one sign of carrier conducts, the coefficient depends on how the relaxation time changes with energy, and not on its length. The second set of values has scattering in proportion to the density of states, which in doped crystals missed measurements by more, nearly always falling short, and sometimes had the wrong sign.", "The highest power factor is sought among the dopings of 10¹⁷ to 10²¹ per cm³ that give the coefficient the carriers' own sign, and leave the Fermi level within 0.5 eV of the gap.", "Doping only moves the Fermi level in the static crystal's bands, which is crude at 10²¹ per cm³. Phonon drag and polarons are left out, and whether the crystal can be so doped or so heated isn't calculated.", "The remaining notes are on the crystal's structure and ground state.", "The ground state's two gaps alone don't show whether spin–orbit coupling has inverted the bands.", "Without spin–orbit coupling, the gap in r²SCAN+rVV10 of a compound of Pb, Bi or Po can be far wider than the real one, as it is in PbTe and Bi₂Te₃."], "caution": "Some of these results are doubtful; see the notes after them.", "values": {"net_doping_per_cm3": [1e+18, 1e+19, 1e+20, 1e+21], "seebeck_coefficient_microvolt_per_K": {"300 K": [-461, -264, -84, -8], "600 K": [-287, -315, -143, -19], "900 K": [-196, -225, -179, -31]}, "seebeck_coefficient_with_scattering_by_density_of_states_microvolt_per_K": {"300 K": [-437, -242, -66, -14], "600 K": [-374, -298, -114, -17], "900 K": [-272, -260, -147, -22]}, "seebeck_coefficient_by_axis_microvolt_per_K": {"a": {"300 K": [-462, -265, -85, -9], "600 K": [-299, -318, -145, -20], "900 K": [-210, -235, -182, -32]}, "b": {"300 K": [-432, -238, -69, -4], "600 K": [129, -218, -117, -24], "900 K": [189, 108, -123, -51]}, "c": {"300 K": [-453, -256, -71, 38], "600 K": [-252, -290, -112, 57], "900 K": [-123, -161, -132, 51]}}, "conductivity_over_relaxation_time_1e18_per_ohm_m_s": {"300 K": [0.17, 1.7, 16, 88], "600 K": [0.55, 1.7, 14, 84], "900 K": [2.8, 3.4, 13, 80]}, "conductivity_over_relaxation_time_by_axis_1e18_per_ohm_m_s": {"a": {"300 K": [0.47, 4.7, 44, 260], "600 K": [1.5, 4.6, 40, 250], "900 K": [7.7, 9.4, 38, 240]}, "b": {"300 K": [0.0078, 0.074, 0.54, 1.3], "600 K": [0.037, 0.064, 0.46, 1.4], "900 K": [0.2, 0.19, 0.4, 1.5]}, "c": {"300 K": [0.036, 0.36, 3.0, 3.0], "600 K": [0.11, 0.31, 2.5, 3.1], "900 K": [0.49, 0.57, 2.0, 3.2]}}, "undoped_seebeck_coefficient_microvolt_per_K": {"300 K": -396, "600 K": -246, "900 K": -192}, "undoped_seebeck_coefficient_with_scattering_by_density_of_states_microvolt_per_K": {"300 K": -634, "600 K": -376, "900 K": -272}, "undoped_seebeck_coefficient_by_axis_microvolt_per_K": {"a": {"300 K": -419, "600 K": -261, "900 K": -206}, "b": {"300 K": 264, "600 K": 210, "900 K": 197}, "c": {"300 K": -379, "600 K": -207, "900 K": -117}}, "undoped_conductivity_over_relaxation_time_1e18_per_ohm_m_s": {"300 K": 0.0043, "600 K": 0.49, "900 K": 2.8}, "undoped_conductivity_over_relaxation_time_by_axis_1e18_per_ohm_m_s": {"a": {"300 K": 0.012, "600 K": 1.3, "900 K": 7.6}, "b": {"300 K": 0.00038, "600 K": 0.038, "900 K": 0.2}, "c": {"300 K": 0.00091, "600 K": 0.094, "900 K": 0.48}}, "undoped_carriers_of_each_sign_per_cm3": {"300 K": 1.9e+16, "600 K": 2.5e+18, "900 K": 1.6e+19}, "fermi_level_above_the_conduction_band_bottom_eV": {"300 K": [-0.08, -0.01, 0.09, 0.45], "600 K": [-0.15, -0.08, 0.07, 0.45], "900 K": [-0.13, -0.11, 0.04, 0.45]}, "conductivity_mass_in_electron_masses": {"300 K": [0.16, 0.16, 0.18, 0.32], "600 K": [0.18, 0.18, 0.2, 0.34], "900 K": [0.2, 0.2, 0.21, 0.35]}, "seebeck_mass_in_electron_masses": {"300 K": [0.78, 0.76, 0.63, null], "600 K": [0.67, 0.66, 0.62, 0.31], "900 K": [0.62, 0.62, 0.6, 0.34]}, "highest_power_factor_over_relaxation_time_1e10_W_per_m_K2_s": {"300 K": 15, "600 K": 30, "900 K": 44}, "doping_at_that_power_factor_per_cm3": {"300 K": 3e+19, "600 K": 7e+19, "900 K": 1e+20}, "seebeck_coefficient_at_that_power_factor_microvolt_per_K": {"300 K": -165, "600 K": -167, "900 K": -158}, "gap_of_these_bands_eV": 0.39}, "structure": {"cell": {"a": 5.502, "b": 13.951, "c": 12.69}, "sites": [["Bi", "8f", 0, 0.1678, 0.0675], ["Te", "4c", 0, 0.8341, 0.25], ["S", "4c", 0, 0.2904, 0.25], ["S", "8f", 0, 0.0522, 0.6133], ["S", "8f", 0, 0.3144, 0.5579]], "relaxed_in": "r²SCAN+rVV10", "starting_structure": "a calculated one from the Alexandria database"}, "ground_state": {"method": "r²SCAN+rVV10", "program": "dft", "energy_above_hull_meV_per_atom": 122, "magnetic_order": "none"}, "notes_on_the_results": {"notes": ["The undoped crystal's own electrons and holes change the coefficient by 10 μV/K or more up to 10¹⁹ per cm³ at 600 K and up to 10¹⁹ at 900 K, and the second set's often at heavier doping and lower temperature too. Those values hang on the gap, and on giving electrons and holes the same relaxation time. r²SCAN usually makes a gap too narrow. HSE06 gives these bands a gap of 0.59 eV.", "The bands have a gap of 0.39 eV, against a gap of 0.44 eV without spin–orbit coupling.", "The sums count the calculated bands' states within 1.2 eV of the band edges, with BoltzTraP2's limit on the Fermi function's argument (fd._FD_XMAX) set to 60. For the second set, our script finds the mean squared velocity at each energy in bins of 0.005 meV, on up to eight randomly shifted k-meshes.", "BoltzTraP2 interpolated the bands from 1,082 k-points that symmetry leaves distinct, and misses further points near the edges by about 1 meV. The crystal's lattice planes lie up to 12.7 Å apart, so each k-point near a band edge was put on a line of 16 across the zone, at right angles to those planes. As a check, the sums were repeated with lines of half as many, and with a Fourier series that is smoother from one line to the next, each time with other random shifts. That changes the given tables of Seebeck coefficients and conductivities by 3% or less, with a coefficient's size taken as at least 86 μV/K and at most 500. A Seebeck mass is also null where the coefficient is under 10 μV/K in size.", "The values without an axis are for grains of all orientations side by side. It can conduct under 5% as well along b and along c as it does at best, so the coefficient there is of little use, and a few carriers of the other sign can set it."]}, "run_times": {"this_property": ["r²SCAN single point, 2 runs (16 atoms): 19 s (24 k-points) and 22 s (80 k-points) on 4 vCPUs.", "r²SCAN single point with band energies, 2 runs (16 atoms, 48 k-points): 8 s (bands at 23 k-points) and 18 s (bands at 73 k-points) on 16 vCPUs (AMD EPYC).", "r²SCAN single point with band energies, 2 runs (16 atoms, 48 k-points, bands at 10 k-points): 17 to 18 s each on 4 vCPUs (AMD EPYC).", "r²SCAN+SOC single point with band energies, 5 runs (16 atoms, 48 k-points): from 24 s (bands at 23 k-points) to 1.7 min (bands at 131 k-points) on 16 vCPUs (AMD EPYC), summing to 6.0 min.", "r²SCAN+SOC single point with band energies, 3 runs (16 atoms, 48 k-points, bands at 205 k-points): 2.8 to 5.7 min each on 16 vCPUs (Intel Xeon), summing to 14 min.", "BoltzTraP2, band interpolation and Boltzmann transport, 3 runs (16 atoms, 15 bands): from 15 s (788 irreducible k-points) to 24 s (1,082 irreducible k-points) on 4 vCPUs (AMD EPYC), summing to 54 s.", "Together these used 5.6 vCPU-hours."]}}